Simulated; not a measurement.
{"formula": "LaZnAl2Si", "space_group": "I4mm", "property": "phonon-limited electrical resistivity", "method": {"name": "Harmonic phonons and their coupling to the electrons by linear response in r²SCAN, without spin–orbit coupling, and then the Boltzmann equation, whose result our own script scales to the converged plasma energy", "program": "dft", "known_error": "In our tests it gave 0.35 to 1.6 times the measured resistivities of 37 compounds, and typically 0.85 times."}, "notes": ["The mesh of phonons stands for a supercell 12 Å wide. The electrons' smearing of 0.4 eV, with which the phonons were calculated, can hide a weak charge-density wave. For the sums over the Fermi surface, the phonons and their coupling were interpolated onto a much denser mesh.", "The resistivity that is given without an axis is the inverse of the conductivity's mean over directions, the mean free path is a mean too, and the plasma energy a root mean square.", "In our tests on 20 superconductors, λ in r²SCAN was typically 1.5 times the value inferred from experiment."], "caution": "Some of these results are doubtful; see the notes after them.", "values": {"resistivity_300K_microohm_cm": 25, "resistivity_by_axis_300K_microohm_cm": {"a": 28, "c": 20}, "resistivity_rise_300K_percent_per_K": 0.38, "resistivity_77K_microohm_cm": 3.5, "resistivity_of_8nm_wire_along_best_of_three_axes_300K_microohm_cm": 32, "current_weighted_mean_free_path_300K_nm": 6.0, "drude_lifetime_300K_fs": 8.0, "electronic_thermal_conductivity_by_wiedemann_franz_300K_W_per_m_K": 29, "plasma_energy_eV": 4.9, "plasma_energy_by_axis_eV": {"a": 4.7, "c": 5.5}, "root_mean_square_fermi_speed_1e6_m_per_s": 0.62, "states_of_both_spins_at_fermi_level_per_eV_per_atom": 0.48, "electron_phonon_coupling_lambda": 0.54, "transport_electron_phonon_coupling": 0.54, "phonon_energy_below_which_half_of_the_transport_coupling_lies_meV": 18, "phonon_energy_below_which_half_of_the_resistivity_at_77K_lies_meV": 13}, "structure": {"cell": {"a": 4.258, "c": 10.693}, "sites": [["La", "2a", 0, 0, 0], ["Zn", "2a", 0, 0, 0.3777], ["Al", "4b", 0, 0.5, 0.2474], ["Si", "2a", 0, 0, 0.6068]], "relaxed_in": "r²SCAN", "starting_structure": "a guess, made by putting other elements into another crystal's structure, and relaxing or resizing it with learned potentials"}, "ground_state": {"method": "r²SCAN", "program": "dft", "energy_above_hull_meV_per_atom": 3, "magnetic_order": "none"}, "notes_on_the_results": {"notes": ["In μΩ cm, the resistivity is 1207 times the transport coupling, λ_tr, over the square of the plasma energy in eV, times 0.93 for how fully 300 K excites the phonons, and times 1.00 for the rest: the current favours the states that scatter least, and the bands change within kT of the Fermi level. The rise with temperature and the value at 77 K are by Ziman's formula, which at 77 K lay 10 to 80% above the full Boltzmann equation in our tests.", "The wire is a square one along c, the best of three directions at right angles, whose walls scatter every electron diffusely. Wires in other directions may differ: in our two tests on cubic metals, they gave up to 7% more in NiAl, and about twice as much in ReO₃.", "The mean free path isn't scaled to the converged plasma energy, and its convergence with the mesh for the Fermi surface wasn't checked. With an eighth of the points on the mesh for the Fermi surface, the resistivity comes out within 1%, and the wire's differs by under 1%. The full mesh's density of states is within 3% of the converged one. The phonons' own mesh wasn't refined. At q = (0.5, 0, 0.5) in the reciprocal axes of the cell that is given, where a distortion would double the primitive cell, the phonons are merely interpolated, so an instability there could be missed."]}, "run_times": {"this_property": ["r²SCAN single point, 2 runs (5 atoms): 6 s (128 k-points) and 10 s (864 k-points) on 4 vCPUs (Intel Xeon).", "r²SCAN relaxation, 2 runs (5 atoms, 5 steps): 15 s (400 k-points) and 23 s (864 k-points) on 4 vCPUs (Intel Xeon).", "r²SCAN DFPT electron–phonon coupling with its ground state, Boltzmann resistivity and Eliashberg equations (5 atoms, 432 k-points, 16-point q-mesh, 8,192-point fine k- and q-mesh): 46 min on 16 vCPUs (Intel Xeon).", "Together these used 12 vCPU-hours."]}}